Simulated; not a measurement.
{"formula": "LaBO3", "space_group": "Pnma", "property": "spin–orbit splittings at the band edges", "method": {"name": "r²SCAN with spin–orbit coupling", "program": "dft", "known_error": "In our tests on 11 semiconductors with no atom heavier than tellurium, r²SCAN's split-off energies were typically 5% under the measured ones (in Carrier and Wei, arXiv:cond-mat/0403409), while its gaps are usually too narrow, and its spin splittings have had only one test against measurement (Sakano et al., arXiv:1205.3005)."}, "notes": ["The bands, and so the gap, were made self-consistent with spin–orbit coupling, with no atom moved.", "The crystal has an inversion, which with time reversal keeps every level twofold, so no band's spins are split.", "Coordinates of k are in the reciprocal axes of the conventional cell.", "The remaining notes are on the crystal's structure and ground state.", "The gap in r²SCAN is typically 20 to 30% too narrow, by our tests."], "structure": {"cell": {"a": 5.868, "b": 5.116, "c": 8.261}, "sites": [["La", "4c", 0.2435, 0.25, 0.0845], ["B", "4c", 0.0826, 0.25, 0.7393], ["O", "4c", 0.096, 0.25, 0.5739], ["O", "8d", 0.0868, 0.0183, 0.8234]], "relaxed_in": "r²SCAN", "starting_structure": "a measured one from the Crystallography Open Database"}, "values": {"r²SCAN_gap_without_the_coupling_eV": 5.26, "r²SCAN_gap_with_the_coupling_eV": 5.26, "valence_top_at": "near k = (0.41, 0, 0)", "conduction_bottom_at": "Γ", "valence_spin_splitting_meV": 0, "valence_spin_splitting_coefficient_α_eV_Å": 0, "conduction_spin_splitting_meV": 0, "conduction_spin_splitting_coefficient_α_eV_Å": 0}, "ground_state": {"method": "r²SCAN", "program": "dft", "energy_above_hull_meV_per_atom": 0, "magnetic_order": "none"}, "notes_on_the_results": {"notes": ["Without the coupling, neither edge is a threefold level that lies clear of the other bands, so no split-off energy is given."]}, "run_times": {"this_property": ["r²SCAN+SOC single point with band energies (20 atoms, 36 k-points, with a search for the band edges): 2.8 min on 16 vCPUs (AMD EPYC)."]}}